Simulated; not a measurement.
{"formula": "Ba6Pt2N", "space_group": "P2_1/c", "property": "plasma frequency and Fermi velocity", "method": {"name": "r²SCAN", "program": "The DFT code and BoltzTraP2 26.3.1", "known_error": "In our tests on 28 metals, its plasma frequencies missed the measured ones by 13% in the median and were mostly too high, most of all in the magnets Fe and FeSn, at 1.7 and 2.6 times the measured."}, "notes": ["BoltzTraP2 interpolated the bands from 683 irreducible k-points. The sums over the Fermi surface are at 300 K, without spin–orbit coupling. The plasma frequency is Drude's, unscreened. All electrons are taken to have one mean free path λ, which isn't calculated. Correlations that make electrons heavier are left out."], "values": {"plasma_frequency_eV": 1.53, "rms_fermi_velocity_1e5_m_per_s": 2.13, "resistivity_times_mean_free_path_1e-16_ohm_m2": 47.9, "lowest_plasma_frequency_eV": 1.39, "highest_plasma_frequency_eV": 1.64, "resistivity_times_mean_free_path_along_best_axis_1e-16_ohm_m2": 42.0, "resistivity_times_mean_free_path_along_worst_axis_1e-16_ohm_m2": 55.5}, "structure": {"cell": {"a": 7.45, "b": 8.319, "c": 12.952, "beta": 124.79}, "sites": [["Ba", "4e", 0.1031, 0.0486, 0.2343], ["Ba", "4e", 0.2195, 0.701, 0.0652], ["Ba", "4e", 0.3667, 0.1547, 0.0667], ["Pt", "4e", 0.2915, 0.1078, 0.7515], ["N", "2a", 0, 0, 0]], "relaxed_in": "r²SCAN", "starting_structure": "a calculated one from the Alexandria database"}, "ground_state": {"method": "r²SCAN", "program": "dft", "energy_above_hull_meV_per_atom": 73, "magnetic_order": "none"}, "notes_on_the_results": {"notes": ["The plasma frequency is 1.64 eV normal to the bc plane, 1.54 along b and 1.39 along c, with a root mean square of 1.53. On their own k-mesh, these sums have 0.72 states per eV and atom at the Fermi level.", "The resistivity times λ is 42.0 × 10⁻¹⁶ Ω m² normal to the bc plane, 47.9 along b and 55.5 along c, with a harmonic mean of 47.9."]}, "run_times": {"this_property": ["r²SCAN single point with band energies, 7 runs (18 atoms, 72 k-points): from 41 s (bands at 40 k-points) to 1.8 min (bands at 320 k-points) on 16 vCPUs, summing to 7.7 min.", "BoltzTraP2, band interpolation and Boltzmann transport, 4 runs (18 atoms): from 2 s (9 bands, 40 irreducible k-points) to 4 s (10 bands, 683 irreducible k-points) on 4 vCPUs (AMD EPYC), summing to 11 s.", "Together these used 2.1 vCPU-hours."]}}